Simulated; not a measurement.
{"step": "H2* → 2 H*", "covered_by": "Cl*, 8 in the cell, or 8.5 a nm²", "face": "NiAl(110)", "about": "Part of a network of reactions for the thermal atomic layer deposition of NiAl on itself. The slab was cut from the crystal at rev-vdW-DF2's lattice (a = 2.881 Å), and is 6.2 Å thick, with its lowest 50% of atoms held and Al and Ni outermost. In rev-vdW-DF2 it had the lowest surface energy of 8 endings of 5 low-index faces that aren't polar, each in its smallest cell, at chemical potentials midway between those of the film's equilibria with its two neighbouring solids. In rev-vdW-DF2's tests of this slab with Cl, CO and an adatom, a finer k-mesh than the energies' moved an energy of adsorption by up to 0.02 eV (1.2%), a wider cell (where the site was the same) by 0.01 eV (1.1%), and more held layers by 0.04 eV (2.9%), where the percentages are of those energies' mean size.", "method": "Plane-wave PAW DFT in our DFT code. rev-vdW-DF2 made the structures and vibrations, from starts that learned potentials proposed, and r²SCAN+rVV10, optB88-vdW and RPBE are single points on those structures. optB88-vdW is close kin to rev-vdW-DF2, so their agreement shows little. RPBE has no dispersion, so it binds large fragments too weakly, to the slab and to each other. A star marks what is adsorbed. Energies are electronic, with no zero-point energy unless they say so. PET-MAD ran with D3 dispersion. The slab is Al32Ni32, with its lowest 32 atoms held, in a cell of 0.94 nm² by 22.5 Å, with a dipole correction. Its k-mesh is 2×2 shifted for structures and 3×3 for energies, which are extrapolated from a Gaussian smearing of 0.2 eV. Each energy had a search for lower electronic states. rev-vdW-DF2's also tested for a magnet, and the other methods have spin only where it found one. In a bond or a structure the slab's atoms are marked (s) and the layer's (l), and z is from the slab's highest atom under the layer alone. Atoms count as bonded within 1.22 times the sum of their covalent radii plus 0.1 Å, and hollows of different stacking aren't told apart. Wavenumbers are with the slab held still, so by the reduced mass the stretch of a bond to one of its atoms is too low, by up to about half where that atom is much the lighter. The layer is held still too, so the stretch of a heavy atom's bond to one of its light atoms can be several times too low. The layer's copies are spectators, and whatever the equation names is added to them. Every structure has that same count, which stay whole on the slab but are arranged anew, and its energy is taken against the layer alone, as its own search arranged it, which needn't be the lowest way. What is added can squeeze the spectators into the rest of a small cell, which can cost more than on a wide face at this coverage. Only a metal atom that is added, bare or in a complex, may bond to spectators, and not if one of its ligands is their like. Any other bond to one counts as another species, and so as another step. Whether such a layer would form, or last at a process's temperature, isn't tested here. Each reactant and product is at its lowest found, in a cell of its own with the whole layer. But H2* was sought by landing the free molecule, so a lower form may lie behind a barrier. A path may pass through such a form, and the values still count from the given one.", "the_layer_alone_in_rev-vdW-DF2": {"copies_by_their_bonds": {"Cl to 2 Al and 1 Ni": 8}}, "search": "The learned potential PET-MAD began 18 scans and 40 guesses with the bonds half made, tried tops in 160 further arrangements of the spectators, and refined the lowest. DFT tried 3 of its lowest paths, and a lower one may exist. Moves between sites, of the spectators too, are taken to be faster than the step.", "known_errors": ["Against 15 barriers of small molecules on Ru, Rh, Ir and NiAl, derived from measurements (three are those of functionals that match molecular beams, one of them RPBE), the mean absolute error was 0.41 eV (46% of the mean size) in rev-vdW-DF2, 0.50 (55%) in r²SCAN+rVV10, 0.35 (39%) in optB88-vdW and 0.16 (18%) in RPBE. On average rev-vdW-DF2 put the 7 from the gas 0.56 eV (77%) too low, the 5 splittings on the surface 0.29 eV (31%) too low and the 3 recombinations 0.28 eV (22%) too high. In rev-vdW-DF2, 29 differences between them of over 0.2 eV (0.87 on average) were 58% off, and 86% had the right sign. So rev-vdW-DF2 missed our pass mark (0.2 eV and 25%, with differences under 50% off and 85% right in sign). RPBE met it. Trends between faces are barely tested. No measured case had a halogen, a precursor or a large ligand, or was on Mo or a silicide.", "That check is of clean faces. Among spectators only two values were checked, water's binding among O on Ru and CO's barrier to burning among O on Rh (with 0.44 of a layer, against the measured 0.5), and the mean absolute error was 0.18 eV (20% of the mean size) in rev-vdW-DF2, 0.33 (37%) in r²SCAN+rVV10, 0.18 (21%) in optB88-vdW and 0.27 (30%) in RPBE. These are too few for a pass.", "A lower arrangement may exist. A fragment that is no step's reactant has seldom had such a start.", "Of 161 random states and tops on covered faces, a search twice as long from another seed found one lower by over 0.1 eV for 29 (18%), by 1.12 eV at most, and only a higher one for 25. It found one for 1 of the 2 that had none.", "In 14 random cases with no spin in the narrower cells, VASP's r²SCAN+rVV10 gave the saddles' heights over their two ends within 0.008 eV of this program's on average (1.0% of their mean size), and 0.04 eV at worst."], "outcome": "The top is a saddle that was converged on DFT's forces, with a negative curvature along its mode. DFT relaxations from its two sides gave the structures before and after it. Those could stop at 0.05 eV/Å, so either may be a shelf and no true minimum.", "top_above_the_reactants_eV": {"covered": {"rev-vdW-DF2": 0.73, "r²SCAN+rVV10": 0.62, "optB88-vdW": 0.81, "RPBE": 0.95, "range": "0.33 eV, 42% of their mean size (0.19 eV without RPBE)"}, "clean": {"rev-vdW-DF2": 0.21, "r²SCAN+rVV10": 0.01, "optB88-vdW": 0.33, "RPBE": 0.38}}, "top_above_the_free_molecule_eV": {"covered": {"rev-vdW-DF2": 0.68, "r²SCAN+rVV10": 0.58, "optB88-vdW": 0.75, "RPBE": 0.96, "range": "0.38 eV, 51% of their mean size (0.17 eV without RPBE)", "signs": "agree"}, "clean": {"rev-vdW-DF2": 0.17, "r²SCAN+rVV10": -0.03, "optB88-vdW": 0.28, "RPBE": 0.39}}, "top_above_the_products_eV": {"covered": {"rev-vdW-DF2": 0.19, "r²SCAN+rVV10": 0.19, "optB88-vdW": 0.22, "RPBE": 0.17, "range": "0.05 eV, 26% of their mean size (0.03 eV without RPBE)"}, "clean": {"rev-vdW-DF2": 0.78, "r²SCAN+rVV10": 0.87, "optB88-vdW": 0.78, "RPBE": 0.74}}, "reaction_energy_eV": {"covered": {"rev-vdW-DF2": 0.53, "r²SCAN+rVV10": 0.43, "optB88-vdW": 0.59, "RPBE": 0.78, "range": "0.35 eV, 60% of their mean size (0.16 eV without RPBE)", "signs": "agree"}, "clean": {"rev-vdW-DF2": -0.57, "r²SCAN+rVV10": -0.86, "optB88-vdW": -0.44, "RPBE": -0.36}}, "rise_of_the_top_from_the_clean_face_eV": {"rev-vdW-DF2": 0.51, "r²SCAN+rVV10": 0.61, "optB88-vdW": 0.47, "RPBE": 0.57, "range": "0.14 eV, 26% of their mean size (0.14 eV without RPBE)", "signs": "agree"}, "entrance": {"about": "A rough estimate of what it costs to get through the layer. PET-MAD pressed the molecule through the layer onto the slab and lifted it off in several ways, and DFT relaxed only the highest point of the lowest one or two, with the height of its centre held and springs that keep its bonds from stretching far, which can raise it. A point whose layer then moved by over 0.8 Å is passed over, so the easiest way in may be lower. It lay 2.1 Å from the slab. That is no saddle, it includes any rearranging of the layer, and the factor has no entropy.", "above_the_free_molecule_eV": {"rev-vdW-DF2": 0.78, "r²SCAN+rVV10": 0.79, "optB88-vdW": 0.79, "RPBE": 1.09, "range": "0.31 eV, 36% of their mean size (0.01 eV without RPBE)", "signs": "agree"}, "°C": [200, 300, 400], "log10_Boltzmann_factor": {"rev-vdW-DF2": [-8.3, -6.9, -5.8], "r²SCAN+rVV10": [-8.4, -6.9, -5.9], "optB88-vdW": [-8.4, -6.9, -5.9], "RPBE": [-11.7, -9.6, -8.2], "range": [3.4, 2.7, 2.4], "range_without_RPBE": [0.1, 0.0, 0.1]}}, "rates": {"about": "By transition-state theory, at kT/h over the highest in free energy of the top and the two sides, with no tunnelling, diffusion or count of equivalent paths. Where two fragments meet, a constant is per site, and is to be multiplied by both coverages. The adsorbate's atoms vibrate harmonically on a rigid slab, with imaginary modes and those under 50 cm⁻¹ raised to that, which understates the entropy of what is loosely bound. They leave out the layer's own vibrations and the entropy of its arrangements.", "°C": [200, 300, 400], "forward": {"rev-vdW-DF2_zero_point_change_to_the_top_eV": 0.03, "rev-vdW-DF2_prefactor_over_the_top_at_300_°C_per_s": "1.6e+10", "log10_rate_constant_per_s": {"rev-vdW-DF2": [2.3, 3.6, 4.4], "r²SCAN+rVV10": [3.5, 4.5, 5.2], "optB88-vdW": [1.4, 2.8, 3.8], "RPBE": [-0.1, 1.6, 2.7], "range": [3.6, 2.9, 2.5], "range_without_RPBE": [2.1, 1.7, 1.4]}}, "backward": {"rev-vdW-DF2_zero_point_change_to_the_top_eV": -0.07, "rev-vdW-DF2_prefactor_over_the_top_at_300_°C_per_s": "1.9e+13", "log10_rate_constant_per_s": {"rev-vdW-DF2": [11.8, 12.2, 12.4], "r²SCAN+rVV10": [11.9, 12.2, 12.5], "optB88-vdW": [11.6, 12.0, 12.2], "RPBE": [12.1, 12.4, 12.6], "range": [0.5, 0.4, 0.4], "range_without_RPBE": [0.3, 0.2, 0.3]}}, "from_the_gas": {"about": "Of an ideal gas that is trapped at every collision, and then either leaves or takes this step, on 15 sites a nm². It assumes a free way to where the path begins, which may be a ready hole in the layer, so the real chance may be orders of magnitude lower, as by the entrance's factor.", "collisions_per_site_and_s_at_10_Pa": [57000.0, 52000.0, 48000.0], "log10_chance_per_collision_if_the_way_in_is_free": {"rev-vdW-DF2": [-9.3, -8.0, -7.1], "r²SCAN+rVV10": [-8.3, -7.1, -6.3], "optB88-vdW": [-10.0, -8.6, -7.5], "RPBE": [-12.3, -10.5, -9.2], "range": [4.0, 3.4, 2.9], "range_without_RPBE": [1.7, 1.5, 1.2]}}}, "in_rev-vdW-DF2": {"apart": {"H2*": "it lies clear of the slab", "H*": "H to 1 Al and 2 Ni"}, "along_the_path": {"before": {"eV_against_the_top_on_the_structures_mesh": -0.15, "parting_H1–H2_Å": 0.87, "bonded": "H to 1 Ni (×2)"}, "top": {"eV_against_the_top_on_the_structures_mesh": 0.0, "parting_H1–H2_Å": 1.29, "bonded": "H to 1 Ni (×2)"}, "after": {"eV_against_the_top_on_the_structures_mesh": -0.32, "parting_H1–H2_Å": 2.11, "bonded": "H to 1 Al and 2 Ni; H to 1 Al and 1 Ni"}}, "at_the_top": {"bonds_to_the_slab_Å": {"H1–Ni(s)": [1.5], "H2–Ni(s)": [1.5]}, "bader_charge_e": -0.31, "bader_charges_e": {"H1": -0.15, "H2": -0.15}, "work_function_eV": {"the_layer_alone": 5.05, "with_it": 5.35}, "wavenumbers_cm-1": "788i 407 482 642 1818 1928", "to_the_nearest_spectators_Å": ["H1–Cl(l) 2.38", "H2–Cl(l) 2.61", "H1–Cl(l) 2.88"], "structure_Å": "H1 0.00 0.00 1.03; H2 1.28 -0.17 1.06; Ni(s) 0.71 0.08 -0.30; Cl(l) -0.40 1.92 2.39; Cl(l) 3.52 -1.27 1.81; Cl(l) 0.09 -2.78 1.75"}}, "run_times": ["a search for a fragment's layers with the learned potential PET-MAD (80 atoms): 1,263 s on 16 vCPUs (AMD EPYC).", "anneals by molecular dynamics, and relaxations with a learned potential, and not DFT (72 atoms): 141 s on one shared H100.", "relaxations with a learned potential, and not DFT (72 atoms): 2 s on one shared H100.", "rev-vdW-DF2 relaxation of a slab in our DFT code, 5 runs (72 atoms): 36 to 93 s each on 16 vCPUs (AMD EPYC).", "rev-vdW-DF2 single point on a slab in our DFT code, with a search for lower electronic states, 3 runs (72 to 74 atoms): 30 to 531 s each on 16 vCPUs (AMD EPYC, Intel Xeon).", "a search for a fragment's poses with the learned potential PET-MAD (66 atoms): 73 s on 16 vCPUs (AMD EPYC).", "a search for a step's saddles with the learned potential PET-MAD, 2 runs (66 to 74 atoms): 1,000 to 1,633 s each on 16 vCPUs (AMD EPYC).", "a search for a fragment's poses among spectators with the learned potential PET-MAD (74 atoms): 293 s on 16 vCPUs (Intel Xeon).", "rev-vdW-DF2 search for a saddle and its ends in our DFT code, with the learned potential PET-MAD choosing the steps (74 atoms): 953 s on 16 vCPUs (Intel Xeon).", "r²SCAN+rVV10 single point on a slab in our DFT code, with a search for lower electronic states, 2 runs (72 to 74 atoms): 95 to 128 s each on 16 vCPUs (AMD EPYC).", "optB88-vdW single point on a slab in our DFT code, with a search for lower electronic states, 2 runs (72 to 74 atoms): 42 to 47 s each on 16 vCPUs (AMD EPYC, Intel Xeon).", "RPBE single point on a slab in our DFT code, with a search for lower electronic states, 2 runs (72 to 74 atoms): 24 to 59 s each on 16 vCPUs (AMD EPYC, Intel Xeon).", "rev-vdW-DF2 force constants of an adsorbate by finite differences in our DFT code (74 atoms): 112 s on 16 vCPUs (AMD EPYC)."]}